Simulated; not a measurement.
{"formula": "Cu2MnAlTe4", "space_group": "I-42m", "property": "electric field gradients and quadrupole couplings", "method": {"name": "r²SCAN+rVV10", "program": "dft", "known_error": "In our tests on 74 crystals, none a known magnet or with a U, 83 quadrupole couplings lay typically 10% from the measured ones, but small ones can be far off, and in four salts with nearly degenerate d orbitals Fe's Mössbauer splittings were mostly 1.6 to 3 times too large."}, "notes": ["The gradients are for atoms at rest. Vzz is the tensor's principal value of largest size. A coupling is the size of eQVzz/h, for the isotope's tabulated quadrupole moment Q (Stone, IAEA, INDC(NDS)-0833, 2021).", "Spin–orbit coupling is left out, which can move the gradients at and beside Te. In our tests it moved some heavy elements' by next to nothing, and Bi's in Bi₂Se₃ by over half.", "The gradients are those of the magnetic state, whose order, uneven filling of the orbitals or slight distortion can give a site a gradient or an asymmetry that the structure's symmetry forbids. Where it makes a site's atoms differ, the largest is given. An NQR line leaves out the hyperfine field of that order, which would split it.", "The remaining notes are on the crystal's structure and ground state.", "r²SCAN+rVV10 can give a metal moments that are too large, or that the real one lacks, and can choose the wrong order."], "caution": "Some of these results are doubtful; see the notes after them.", "structure": {"cell": {"a": 6.026, "c": 11.99}, "sites": [["Cu", "4d", 0, 0.5, 0.25], ["Mn", "2a", 0, 0, 0], ["Al", "2b", 0, 0, 0.5], ["Te", "8i", 0.2464, 0.2464, 0.3682]], "relaxed_in": "r²SCAN+rVV10", "starting_structure": "a calculated one from the Alexandria database"}, "values": {"sites": {"Cu": {"Vzz_1e21_V_per_m2": -0.1, "asymmetry": 0.0, "Vzz_axis": "along c", "isotope": "63Cu", "quadrupole_coupling_size_MHz": 0.513, "highest_NQR_line_MHz": 0.256}, "Mn": {"Vzz_1e21_V_per_m2": 0.66, "asymmetry": 0.0, "isotope": "55Mn", "quadrupole_coupling_size_MHz": 5.29, "highest_NQR_line_MHz": 1.59}, "Al": {"Vzz_1e21_V_per_m2": -0.15, "asymmetry": 0.0, "isotope": "27Al", "quadrupole_coupling_size_MHz": 0.544, "highest_NQR_line_MHz": 0.163}, "Te": {"Vzz_1e21_V_per_m2": 13.7, "asymmetry": 0.14}}}, "ground_state": {"method": "r²SCAN+rVV10", "program": "dft", "energy_above_hull_meV_per_atom": 30, "magnetic_order": "ferromagnetic"}, "notes_on_the_results": {"notes": ["At Cu, a coarser mesh of k-points changes the gradient by 23%.", "By Löwdin's projections, Cu's d orbitals hold 9.78 electrons, and dxy + dx²−y² − (dxz + dyz)/2 − dz² is −0.01, with z along the axis of Vzz. These counts move charge from anions to cations, so they compare only between sites with like neighbours, and to about 0.03 electron. A positive imbalance makes Vzz more positive, but uneven p orbitals, which aren't counted, often outweigh it.", "At Mn, Al and Te, a coarser mesh of k-points may change the gradient by up to a quarter, or by 0.04 × 10²¹ V/m² where it is small."]}, "run_times": {"this_property": ["r²SCAN+rVV10 single point with electric field gradients, 2 runs (8 atoms, spin-polarised): 47 s (864 k-points) and 94 s (2,025 k-points) on 16 vCPUs (AMD EPYC).", "r²SCAN+rVV10 single point (8 atoms, 400 k-points, spin-polarised): 38 s on 16 vCPUs (AMD EPYC).", "Together these used 48 vCPU-minutes."]}}